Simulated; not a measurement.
{"formula": "Ca3Ga2N4", "space_group": "C2/m", "property": "lattice thermal conductivity", "of": {"temperature_K": 600}, "method": {"name": "the phonons' Boltzmann equation with three-phonon, four-phonon and isotope scattering, and wave-like tunnelling between branches, on forces from r²SCAN", "program": "The DFT code, phono3py 4.13 and FourPhonon 1.3, with our own scripts for the force constants", "known_error": "In our test of r²SCAN near 300 K on 44 crystals that are bonded in three dimensions, it lay typically 13% above single crystals' measured values and 50% above polycrystals', and one in ten was off by a factor of 2."}, "notes": ["The crystal is taken as perfectly ordered, and any mixing of its elements on one kind of site, as in a solid solution, would usually lower the conductivity, and greatly if their masses differ widely.", "The conductivity is a mean over directions, for the perfect lattice as it is at 0 K, whether or not that survives to this temperature.", "The force constants were fitted to the forces in 158 randomly displaced supercells, with Born charges found by perturbation theory with r²SCAN.", "The strongest bonds set the cubic forces' share, which says little of a loosely held atom.", "The carriers' medians are weighted by the heat that each mode carries, and that of the free path needn't be the product of the other two. These medians follow whichever modes still carry the heat, so more scattering can raise them.", "Branches are counted from the lowest at each wavevector.", "The phonons' mesh has 1,050 wavevectors, and a listed mode's share of the heat is that of all its equivalent wavevectors together. The modes nearest Γ also stand for the longer waves that the mesh misses, so their shares, and those of the lowest frequencies, depend on the mesh.", "Tunnelling between branches is in the conductivity, and is left out of the shares of the heat and of the medians.", "An element's sites are numbered in the order in which the structure lists them.", "Wavevectors q are in the reciprocal axes of the conventional cell.", "The remaining notes are on the crystal's structure and ground state.", "The gap in r²SCAN is typically 20 to 30% too narrow, by our tests."], "caution": "The crystal's structure or ground state is in some doubt; see the notes after the results.", "structure": {"cell": {"a": 11.468, "b": 3.413, "c": 8.665, "beta": 130.07}, "sites": [["Ca", "2a", 0, 0, 0], ["Ca", "4i", 0.1781, 0, 0.7915], ["Ga", "4i", 0.3649, 0, 0.6429], ["N", "4i", 0.2401, 0, 0.3488], ["N", "4i", 0.4246, 0, 0.1304]], "relaxed_in": "r²SCAN", "starting_structure": "a calculated one from the Alexandria database"}, "values": {"conductivity_W_per_m_K": 4.8, "conductivity_by_axis_W_per_m_K": {"a": 4.0, "b": 5.7, "c": 4.2}, "principal_conductivities_W_per_m_K": [4.0, 4.9, 5.7], "isotopically_pure_conductivity_W_per_m_K": 4.9, "conductivity_in_100_nm_grains_W_per_m_K": 3.7, "conductivity_by_axis_within_one_100_nm_grain_W_per_m_K": {"a": 3.0, "b": 4.6, "c": 2.9}, "frequency_below_which_heat_is_carried_in_100_nm_grains_cm-1": {"50%": 103, "90%": 295}, "percent_of_heat_by_the_lowest_three_branches_in_100_nm_grains": 67, "lattice_thermal_diffusivity_mm2_per_s": 1.8, "isochoric_heat_capacity_MJ_per_m3_K": 2.7, "heat_carriers": {"median_free_path_nm": 20, "median_speed_km_per_s": 3.8, "median_lifetime_ps": 4.5, "percent_of_heat_capacity_that_carries_half_the_heat": 0.85}, "frequency_below_which_heat_is_carried_cm-1": {"50%": 84, "90%": 249}, "percent_of_heat_by_frequency_cm-1": {"0 to 50": 26, "50 to 100": 33, "100 to 150": 19, "150 to 200": 6, "200 to 250": 6, "250 to 300": 3, "300 to 350": 1, "350 to 400": 1, "over 400": 5}, "percent_of_heat_by_branch": {"1": 26, "2": 25, "3": 24, "4": 3, "5": 3, "6": 2, "7 to 27": 18}, "modes_that_carry_the_most_heat": [{"branch": 1, "at": "q = (1/5, 0, −1/7)", "equivalent_wavevectors": 2, "frequency_cm-1": 21, "speed_km_per_s": 4.0, "lifetime_ps": 77, "percent_of_heat": 2.8}, {"branch": 2, "at": "q = (1/5, 1/15, −1/7)", "equivalent_wavevectors": 4, "frequency_cm-1": 40, "speed_km_per_s": 4.3, "lifetime_ps": 30, "percent_of_heat": 2.4}, {"branch": 3, "at": "q = (1/5, 0, −1/7)", "equivalent_wavevectors": 2, "frequency_cm-1": 44, "speed_km_per_s": 6.9, "lifetime_ps": 21, "percent_of_heat": 2.3}, {"branch": 1, "at": "q = (1/5, 1/15, −1/7)", "equivalent_wavevectors": 4, "frequency_cm-1": 34, "speed_km_per_s": 3.9, "lifetime_ps": 34, "percent_of_heat": 2.2}, {"branch": 3, "at": "q = (0, 1/15, 0)", "equivalent_wavevectors": 2, "frequency_cm-1": 48, "speed_km_per_s": 7.1, "lifetime_ps": 15, "percent_of_heat": 2.0}, {"branch": 3, "at": "q = (0, 1/15, 1/7)", "equivalent_wavevectors": 4, "frequency_cm-1": 70, "speed_km_per_s": 6.9, "lifetime_ps": 8.6, "percent_of_heat": 1.8}, {"branch": 2, "at": "q = (0, 0, 1/7)", "equivalent_wavevectors": 2, "frequency_cm-1": 30, "speed_km_per_s": 4.2, "lifetime_ps": 38, "percent_of_heat": 1.8}, {"branch": 2, "at": "q = (0, 1/15, 0)", "equivalent_wavevectors": 2, "frequency_cm-1": 28, "speed_km_per_s": 4.2, "lifetime_ps": 34, "percent_of_heat": 1.6}], "heat_capacity_weighted_anharmonic_linewidth_percent_of_frequency": 3.7, "cubic_forces_at_classical_thermal_displacements_percent_of_harmonic": 24, "four_phonon_percent_of_heat_carrying_phonons_scattering": 8, "tunnelling_percent_of_conductivity": 10}, "ground_state": {"method": "r²SCAN", "program": "dft", "energy_above_hull_meV_per_atom": 15, "magnetic_order": "none"}, "notes_on_the_results": {"notes": ["The direction of the lowest principal value lies 18° from a.", "The conductivity would be 8% higher without four-phonon scattering, and 1% lower in the relaxation-time approximation.", "Our own correction for the longest sound waves, which phono3py's mesh samples poorly, gives 12% of the conductivity.", "The grains' walls are taken to scatter every phonon. The conductivity in grains includes 0.47 W/(m K) of tunnelling, which was calculated again with the walls' scattering added to the modes' widths. The values by axis within one grain include tunnelling.", "Tunnelling isn't calculated again for the mean values without four-phonon scattering and with one isotope of each element, but is held at 0.46 W/(m K).", "By the fitted force constants, the lowest optical mode at Γ is 133 cm⁻¹, moving the atoms mostly along a, with 71% of its kinetic energy on Ga and 23% on Ca (23% on Ca2); and the lowest mode of the waves that double the cell, at q = (0, 0, 1/2), is 70 cm⁻¹, moving the atoms mostly along a, with 55% of its kinetic energy on Ca (36% on Ca2 and 19% on Ca1), 32% on Ga and 14% on N. A mode can be low because its atoms are heavy, so these shares needn't show which atom is held most loosely.", "A separate calculation of its harmonic spectrum, by frozen waves, found no imaginary mode at its own wavevectors.", "The remaining notes are on the crystal's structure and ground state.", "The crystal lies 15 meV per atom above another structure of this formula, a measured one (COD 4323350) in space group C2/c."]}, "run_times": {"this_property": ["Drawing of randomly displaced supercells: 1 s on 4 vCPUs (AMD EPYC).", "r²SCAN single point, 84 runs: from 6 s (45 atoms, 10 k-points) to 19 s (45 atoms, 3×3×3 k-mesh) on 16 vCPUs (AMD EPYC), summing to 14 min.", "r²SCAN single point, 78 runs: from 11 s (27 atoms, 12 k-points) to 30 s (45 atoms, 2×2×2 k-mesh) on 4 vCPUs (AMD EPYC), summing to 25 min.", "r²SCAN DFPT permittivity and Born charges with their ground state (9 atoms, 180 k-points, further k-points of its own for the field's response): 46 s on 16 vCPUs (AMD EPYC).", "phono3py and FourPhonon, phonon Boltzmann transport with three-phonon scattering and randomly sampled four-phonon processes, after a fit of force constants to given forces (9 atoms, 1,050 three-phonon q-points): 4.6 min on 16 vCPUs (AMD EPYC).", "Together these used 6.8 vCPU-hours."]}}